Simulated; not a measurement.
{"formula": "Rb2Hg7", "space_group": "P-3m1", "property": "phonon-limited electrical resistivity", "method": {"name": "Harmonic phonons and their coupling to the electrons by linear response in r²SCAN, without spin–orbit coupling, and then the Boltzmann equation, whose result our own script scales to the converged plasma energy", "program": "dft", "known_error": "In our tests it gave 0.35 to 1.6 times the measured resistivities of 37 compounds, and typically 0.85 times."}, "notes": ["The mesh of phonons stands for a supercell 14 Å wide. The electrons' smearing of 0.4 eV, with which the phonons were calculated, can hide a weak charge-density wave. For the sums over the Fermi surface, the phonons and their coupling were interpolated onto a much denser mesh.", "The resistivity that is given without an axis is the inverse of the conductivity's mean over directions, the mean free path is a mean too, and the plasma energy a root mean square.", "Spin–orbit coupling is left out, which may matter with Hg.", "In our tests on 20 superconductors, λ in r²SCAN was typically 1.5 times the value inferred from experiment."], "caution": "Some of these results are doubtful; see the notes after them.", "values": {"resistivity_300K_microohm_cm": 73, "resistivity_by_axis_300K_microohm_cm": {"a": 73, "c": 72}, "resistivity_rise_300K_percent_per_K": 0.33, "resistivity_77K_microohm_cm": 18, "resistivity_of_8nm_wire_along_best_of_three_axes_300K_microohm_cm": 99, "current_weighted_mean_free_path_300K_nm": 4.3, "drude_lifetime_300K_fs": 5.4, "electronic_thermal_conductivity_by_wiedemann_franz_300K_W_per_m_K": 10, "plasma_energy_eV": 3.5, "plasma_energy_by_axis_eV": {"a": 3.5, "c": 3.5}, "root_mean_square_fermi_speed_1e6_m_per_s": 0.7, "states_of_both_spins_at_fermi_level_per_eV_per_atom": 0.3, "electron_phonon_coupling_lambda": 0.92, "transport_electron_phonon_coupling": 0.9, "phonon_energy_below_which_half_of_the_transport_coupling_lies_meV": 2.7, "phonon_energy_below_which_half_of_the_resistivity_at_77K_lies_meV": 2.7}, "structure": {"cell": {"a": 7.043, "c": 6.574}, "sites": [["Rb", "2d", "1/3", "2/3", 0.155], ["Hg", "1a", 0, 0, 0], ["Hg", "6i", 0.1801, 0.8199, 0.6643]], "relaxed_in": "r²SCAN", "starting_structure": "a calculated one from the Materials Project"}, "ground_state": {"method": "r²SCAN", "program": "dft", "energy_above_hull_meV_per_atom": 0, "magnetic_order": "none"}, "notes_on_the_results": {"notes": ["Half of λ_tr comes from phonons under 2.7 meV. Phonons this soft may be real, or too soft. In our test, r²SCAN gave Cd such phonons, and two to three times its measured resistivity.", "In μΩ cm, the resistivity is 1207 times the transport coupling, λ_tr, over the square of the plasma energy in eV, times 1.00 for how fully 300 K excites the phonons, and times 0.83 for the rest: the current favours the states that scatter least, and the bands change within kT of the Fermi level. The rise with temperature and the value at 77 K are by Ziman's formula, which at 77 K lay 10 to 80% above the full Boltzmann equation in our tests.", "The wire is a square one along c, the best of three directions at right angles, whose walls scatter every electron diffusely. Wires in other directions may differ: in our two tests on cubic metals, they gave up to 7% more in NiAl, and about twice as much in ReO₃.", "The mean free path isn't scaled to the converged plasma energy, and its convergence with the mesh for the Fermi surface wasn't checked. With an eighth of the points on the mesh for the Fermi surface, the resistivity comes out within 1%, and the wire's differs by under 1%. The full mesh's density of states is within 3% of the converged one. The phonons' own mesh wasn't refined. The phonons were calculated directly at none of the wavevectors that would double the primitive cell, so an instability there could be missed."]}, "run_times": {"this_property": ["r²SCAN single point (9 atoms, 48 k-points): 8 s on 4 vCPUs (Intel Xeon).", "r²SCAN relaxation, 2 runs (9 atoms, 4 steps): 7 s (162 k-points) and 21 s (384 k-points) on 16 vCPUs (Intel Xeon).", "r²SCAN DFPT electron–phonon coupling with its ground state, Boltzmann resistivity and Eliashberg equations (9 atoms, 72 k-points, 9-point q-mesh, 1,944-point fine k- and q-mesh): 21 min on 60 vCPUs (Intel Xeon).", "Together these used 21 vCPU-hours."]}}